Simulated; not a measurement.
{"formula": "Ca4SnS5", "space_group": "I4/mmm", "property": "electronic permittivity and Born charges", "method": {"name": "HSE06 perturbation theory, with the ions held, on the structure from r²SCAN", "program": "dft", "known_error": "In our tests of HSE06 on 19 crystals without moments, the electronic permittivity was typically 2% from the measured one, and at worst 35% too low."}, "notes": ["The values leave out spin–orbit coupling."], "caution": "Some of these results are doubtful; see the notes after them.", "structure": {"cell": {"a": 4.046, "c": 28.675}, "sites": [["Ca", "4e", 0, 0, 0.2008], ["Ca", "4e", 0, 0, 0.3995], ["Sn", "2a", 0, 0, 0], ["S", "2b", 0, 0, 0.5], ["S", "4e", 0, 0, 0.1016], ["S", "4e", 0, 0, 0.2998]], "relaxed_in": "r²SCAN", "starting_structure": "a calculated one, made by putting other elements into a structure from the Materials Project or the Crystallography Open Database and relaxing it with the learned potential PET-OMat"}, "values": {"electronic_permittivity": null, "refractive_index": null, "principal_refractive_indices": null, "birefringence": null, "reflectance_below_the_gap": null, "electronic_polarisability_Å3_per_formula_unit": null, "electronic_permittivity_tensor": null, "born_charges_e": null}, "ground_state": {"method": "r²SCAN", "program": "dft", "energy_above_hull_meV_per_atom": 28, "magnetic_order": "none"}, "notes_on_the_results": {"notes": ["The field's first k-mesh was too coarse, so HSE06's response is from a finer one.", "The numbers that follow are only as calculated, and are too unsure to count as results. The response to a field didn't converge with the k-points of our usual mesh, nor with those of a finer one.", "Electronic permittivity ε∞, with the ions held: 7.94 in the plane of a and b and 5.39 along c, with a mean of 7.09. Well below the gap and above the vibrations, the mean gives a refractive index of 2.663, and the birefringence is 0.497, with the lower index for a field along c.", "Born charges in e, as means over directions: Ca1 +2.47, Ca2 +2.20, Sn +4.68 (principal values +3.22, +5.42 and +5.42), S1 −4.30 (principal values −5.72, −5.72 and −1.47), S2 −2.41 (principal values −3.00, −2.12 and −2.12), S3 −2.44 (principal values −2.73, −2.29 and −2.29).", "Where the gap without exact exchange is narrow or closed, as it is here, HSE06's electronic permittivity can be far off.", "The structure's stability wasn't tested in HSE06. In r²SCAN a vibration at Γ is imaginary, at 41i cm⁻¹.", "The remaining notes are on the crystal's structure and ground state.", "At its size, the gap in r²SCAN is typically 20 to 40% too narrow, by our tests, and can be under half the real one."]}, "run_times": {"this_property": ["HSE06 single point (10 atoms, 49 k-points): 13 s on 16 vCPUs (AMD EPYC).", "HSE06 DFPT permittivity and Born charges with their ground state, 2 runs (10 atoms): 16 min (49 k-points) and 87 min (144 k-points) on 32 vCPUs (Intel Xeon).", "Together these used 55 vCPU-hours."]}}